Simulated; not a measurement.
{"material": "amorphous Al₄₂Y₃₆Si₁₄Ta₈ oxide", "family": "silicate, aluminate and oxynitride glasses", "design": {"Al": 42, "Mg": 0, "Sr": 0, "La": 0, "Y": 36, "Sc": 0, "Ta": 8, "Ti": 0, "nitrogen": 0}, "nominal_atomic_percent": {"Al": 15.85, "Y": 13.59, "Si": 5.28, "Ta": 3.02, "O": 62.26}, "method": "A learned potential (a NEP fitted to r²SCAN) cooled 16 melts of about 400 atoms from 3404 K at 7 K/ps in LAMMPS. Anions were kept from pairing in the melts, and any percentage of N in the name is of the anions. The densities and neighbours are the potential's, at 300 K, over the 16 that stayed amorphous. The mean coordination counts the anions around a cation, which lie within 2.4 Å of Al, 2.1 Å of Si, 2.6 Å of Ta and 3 Å of Y. The neighbours are counted in the same way. The rest are means over small cells, which the potential quenched faster. r²SCAN in the DFT code relaxed the atoms without spin, in a cell whose volume the potential had set, and HSE06 was run on the result. A gap lies between a cell's highest filled and lowest empty levels at Γ, so tail and defect states count. The formation energy is from the elements' crystals and O₂ and N₂ molecules, with no correction. The quench is many orders of magnitude faster than any real melt's, and the glass has no hydrogen or pores, so a deposited film may be denser or lighter. This composition may crystallise or unmix when it is really melted.", "check_against_measurements": {"summary": "This method's density was compared with 56 measurements on bulk silicate, aluminate and oxynitride glasses, of which 23 were new after the potential's last refit. It was 4% low on average and 11% low at worst, in the only glass with Ta, and a change between two glasses was off by 3.7% (root mean square). Only one glass had Ti, and every one with nitrogen also had Mg, Sr, Sc, Y or La. The number density is the same quantity over the known mean mass, so it has the same errors. No deposited film was compared, and nor was any gap, formation energy or coordination number.", "properties": {"density": {"bar": "met", "least_change_taken_as_resolved": "8%"}, "number density": {"bar": "met", "least_change_taken_as_resolved": "8%"}}}, "density_g_per_cm3": {"mean": 4.274, "standard_error": 0.01}, "atoms_per_nm3": {"mean": 77.382, "standard_error": 0.189}, "mean_coordination": {"mean": 5.269, "standard_error": 0.015}, "formation_energy_ev_per_atom": {"mean": -3.345, "standard_error": 0.008}, "r2scan_gap_ev": {"mean": 4.186, "standard_error": 0.094}, "hse06_gap_ev": {"mean": 5.304, "standard_error": 0.108}, "each_glass_density_g_per_cm3": [4.256, 4.228, 4.288, 4.222, 4.258, 4.271, 4.22, 4.263, 4.339, 4.259, 4.273, 4.266, 4.351, 4.314, 4.304, 4.265], "neighbours": {"Al": {"O": {"number": 4.346, "distance_angstrom": 1.81}}, "Si": {"O": {"number": 4.009, "distance_angstrom": 1.637}}, "Ta": {"O": {"number": 5.788, "distance_angstrom": 2.01}}, "Y": {"O": {"number": 6.719, "distance_angstrom": 2.375}}}, "small_cells": {"asked": 6, "relaxed": 6, "with_hse06": 6, "whose_relaxation_ended_early": 0, "with_crystalline_order": 0}, "run_times": ["a learned potential's quench at 7 K/ps in LAMMPS, 4 melts to a run, 4 runs (400 atoms): 3,002 to 3,302 s each on 4 vCPUs (AMD EPYC).", "a learned potential's quench of 6 small cells in LAMMPS (79 atoms): 188 s on 4 vCPUs (AMD EPYC).", "r²SCAN relaxation, 6 runs (79 to 82 atoms): 19 to 46 s each on 16 vCPUs (AMD EPYC, Intel Xeon).", "r²SCAN single point, 6 runs (79 to 82 atoms): 7 to 13 s each on 16 vCPUs (Intel Xeon).", "HSE06 single point, 6 runs (79 to 82 atoms): 15 to 31 s each on 16 vCPUs (AMD EPYC, Intel Xeon)."]}